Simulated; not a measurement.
{"formula": "YPdPtAg", "space_group": "Pmmm", "property": "orbital make-up of the electronic states", "method": {"name": "r²SCAN, with Löwdin's projections of the states", "program": "our DFT code", "known_error": "In our tests on 61 crystals, our DFT code and VASP agreed within 0.05 eV on a centre and 1 point on a share nine times in ten, but another choice of orbitals often changes a share by 10 to 60% of itself, and typically moves a centre by 0.1 eV, or by 0.3 for an early metal's d and 0.7 for a metal's p."}, "notes": ["Our DFT code projects the states on free atoms' orbitals, made orthogonal by Löwdin's method, and our own script averages over energy, so counts and shares are approximate.", "A shell's centre is the mean energy of the middle 80% of its filled states, over all its element's atoms, and its marks are the means around their 10% and 90% points. Its count includes its share of the bonds, so a formally empty shell has one too.", "Energies are from the Fermi level, and states are counted down to −12 eV, or −17 for Y 4d. A shell may have gaps between its marks, so its centre is a mean and needn't be a level. Weight in a distant band can pull a mark far out, and the centre too.", "Densities of states are of both spins, and are converged to about 5%, except beside narrow peaks and in dips. Those at the Fermi level are averaged over about 0.1 eV, so beside a steep edge they take in its tail.", "The d shell of Y is wide enough to take in part of the neighbours' states, so its weight in the filled states and at the Fermi level can be too high.", "These states are calculated without spin–orbit coupling, which would split Pt 5d."], "caution": "Some of these results are doubtful; see the notes after them.", "structure": {"cell": {"a": 3.947, "b": 4.2, "c": 4.321}, "sites": [["Y", "1a", 0, 0, 0], ["Pd", "1d", 0.5, 0, 0.5], ["Pt", "1f", 0.5, 0.5, 0], ["Ag", "1g", 0, 0.5, 0.5]], "relaxed_in": "r²SCAN", "starting_structure": "a calculated one from the Alexandria database"}, "values": {"filled_shells": {"Y 4d": {"electrons_per_atom": 2.1, "centre_eV": -3.78, "lower_mark_eV": -6.1, "upper_mark_eV": -1.2}, "Pd 4d": {"electrons_per_atom": 9.3, "centre_eV": -3.47, "lower_mark_eV": -5.3, "upper_mark_eV": -2.2}, "Pt 5d": {"electrons_per_atom": 9.1, "centre_eV": -3.6, "lower_mark_eV": -5.4, "upper_mark_eV": -2.2}, "Ag 4d": {"electrons_per_atom": 9.7, "centre_eV": -5.61, "lower_mark_eV": -6.3, "upper_mark_eV": -3.6}}, "states_at_the_fermi_level_per_eV_per_atom": 0.18, "mean_states_per_eV_per_atom_in_ranges_from_the_fermi_level": {"−1.5 to 0 eV": 0.19, "−0.3 to 0 eV": 0.13, "0 to 0.3 eV": 0.22, "0 to 1.5 eV": 0.63}, "shares_at_the_fermi_level_percent": {"Y 4d": 19, "Pd 4d": 13, "Pt 5d": 13, "Ag 4d": 5, "the rest": 50}, "states_at_the_fermi_level_per_eV_per_atom_of_its_element": {"Y 4d": 0.13, "Pd 4d": 0.094, "Pt 5d": 0.091, "Ag 4d": 0.033}}, "ground_state": {"method": "r²SCAN", "program": "our DFT code", "energy_above_hull_meV_per_atom": 49, "magnetic_order": "none"}, "notes_on_the_results": {"notes": ["Within 1.5 eV of the Fermi level the density of states, per eV and atom and averaged over about 0.1 eV, is highest (0.82) at +0.95 eV. Within 1.5 eV of the Fermi level it is lowest (0.11) at −0.35 eV.", "The rest of the states lies in shells that aren't named, such as most elements' outer s, or in no orbital, as between the atoms. At the Fermi level it is so large that the named shells are a poor description. Most metals' empty p shells aren't projected on, so their neighbours' counts and shares take in part of that weight."]}, "run_times": {"this_property": ["Our DFT code, r²SCAN single point with density of states (4 atoms, 648 k-points, 4,080-point k-mesh for the density of states): 35 s on 4 vCPUs (Intel Xeon)."]}}